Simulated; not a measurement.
{"formula": "VTe2", "space_group": "C2/m", "property": "band gap", "method": {"name": "HSE06, without phonons or spin–orbit coupling", "program": "dft", "known_error": "In our tests HSE06 left no gap in two magnets that are measured to have one of about 1 eV or more."}, "notes": ["The calculation keeps the crystal's symmetry, so it could miss a gap that needs orbitals or charges to order, or atoms to pair.", "The remaining notes are on the crystal's structure and ground state.", "A crystal with this formula and space group has been made, but this one began from another, predicted structure, and needn't have the same arrangement of atoms.", "r²SCAN+rVV10 can give a metal moments that are too large, or that the real one lacks, and can choose the wrong order.", "r²SCAN's large moments on V made several metals' volumes over 5% too large in our tests."], "caution": "The crystal's structure or ground state is in some doubt; see the notes after the results.", "values": {"band_gap_eV": 0.0}, "structure": {"cell": {"a": 14.318, "b": 3.63, "c": 6.629, "beta": 115.93}, "sites": [["V", "4i", 0.2459, 0, 0.2815], ["Te", "4i", 0.1384, 0, 0.8185], ["Te", "4i", 0.3906, 0, 0.707]], "relaxed_in": "r²SCAN+rVV10", "starting_structure": "a calculated one from the Alexandria database"}, "ground_state": {"method": "r²SCAN+rVV10", "program": "dft", "energy_above_hull_meV_per_atom": 85, "band_gap_eV": 0.0, "band_gap_with_spin_orbit_eV": 0.0, "magnetic_order": "ferromagnetic", "kind_of_order_is_decided_in_this_method": false}, "notes_on_the_results": {"notes": ["Neither spin has a gap at the Fermi level in HSE06.", "The remaining notes are on the crystal's structure and ground state.", "The crystal lies 85 meV per atom above another structure of this formula, one built by analogy with a form of MnTe₂, in space group Pa-3.", "The magnetic order is undecided, since the lowest states are too close to rank with confidence."]}, "run_times": {"this_property": ["HSE06 single point with band energies, 2 runs (6 atoms, 108 k-points, bands at 6 k-points, spin-polarised): 4.7 to 5.8 min each on 16 vCPUs (AMD EPYC).", "PBEsol+U single point, 6 runs (6 atoms, 16 k-points, spin-polarised): 5 to 8 s each on 4 vCPUs (AMD EPYC), summing to 38 s.", "PBEsol+U search for the lowest filling of the orbitals (6 atoms, 16 k-points, spin-polarised, light settings): 3 s on 4 vCPUs (AMD EPYC).", "Together these used 2.9 vCPU-hours."]}}